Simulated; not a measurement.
{"formula": "Li8Ta2O9", "space_group": "P-1", "property": "point defect", "of": {"defect": "interstitial Li"}, "method": {"name": "r²SCAN supercell at one k-point, searched from several starting structures in PBEsol, corrected for its size, and set against HSE06's band edges", "program": "VASP 6.6.1, with our DFT code for the band edges and the permittivity, and pydefect 0.10.1 for the correction", "known_error": "This sort of defect wasn't checked systematically, but donors' levels deeper than 0.1 eV were 0.4 eV from measured ones on average, and anion vacancies' 0.6 eV; formation energies were 0.5 eV off for Schottky and Frenkel pairs, nearly all in halides, and a like calculation of neutral oxygen vacancies was 0.8 eV off."}, "notes": ["Charges from +1 to −1 were calculated, in a supercell of 152 atoms whose images lie 8.8 Å apart. There, at one mean-value k-point, away from Γ, VASP relaxed six defect structures with PBEsol, and then, with r²SCAN, the best at each charge that the defect held. A relaxation stops, often at its first step in the second functional, once it is predicted to gain under 4 meV more in the first or 8 meV in the second, and that gain is counted. One that runs out of steps may have up to 50 meV left. The size correction (after Kumagai and Oba) uses a static permittivity of 15.5 to 18.0 by axis.", "Only its likeliest places were calculated, so a lower one may have been missed. Only the nearest neighbours are listed, so longer bonds may be left out. In such a compound of Ta, HSE06's gap may be too wide as well as too narrow, and the levels' depths err with it. The edges' error also passes into the formation energies of charged states, and of those with a shallow or localised carrier.", "The remaining notes are on the crystal's structure and ground state.", "In a wide-gap oxide of Ti, V, Nb, Ta, Mo or W, the gap in r²SCAN is typically 0 to 15% below the measured edge of absorption, by our tests."], "structure": {"cell": {"a": 5.846, "b": 8.753, "c": 15.172, "alpha": 87.21, "beta": 79.21, "gamma": 70.63}, "sites": [["Li", "2i", 0.0259, 0.1259, 0.0415], ["Li", "2i", 0.0695, 0.6217, 0.4637], ["Li", "2i", 0.0909, 0.878, 0.7354], ["Li", "2i", 0.0976, 0.4095, 0.1404], ["Li", "2i", 0.1726, 0.6242, 0.237], ["Li", "2i", 0.1753, 0.8704, 0.5369], ["Li", "2i", 0.2061, 0.3729, 0.9603], ["Li", "2i", 0.242, 0.9095, 0.3479], ["Li", "2i", 0.287, 0.6269, 0.0493], ["Li", "2i", 0.2897, 0.3757, 0.764], ["Li", "2i", 0.3292, 0.1295, 0.4459], ["Li", "2i", 0.3716, 0.8388, 0.1587], ["Li", "2i", 0.4188, 0.379, 0.5219], ["Li", "2i", 0.4405, 0.877, 0.9794], ["Li", "2i", 0.4481, 0.1237, 0.2623], ["Li", "2i", 0.4727, 0.6602, 0.6468], ["Ta", "2i", 0.0077, 0.375, 0.3487], ["Ta", "2i", 0.1403, 0.1231, 0.8558], ["Ta", "2i", 0.2427, 0.129, 0.6391], ["Ta", "2i", 0.391, 0.6254, 0.8543], ["O", "2i", 0.0223, 0.355, 0.857], ["O", "2i", 0.0361, 0.1384, 0.5549], ["O", "2i", 0.0408, 0.874, 0.2524], ["O", "2i", 0.1021, 0.3766, 0.6591], ["O", "2i", 0.1005, 0.6351, 0.9401], ["O", "2i", 0.1304, 0.1434, 0.3433], ["O", "2i", 0.1459, 0.8889, 0.0632], ["O", "2i", 0.194, 0.6238, 0.7496], ["O", "2i", 0.205, 0.3852, 0.4359], ["O", "2i", 0.2641, 0.8733, 0.8414], ["O", "2i", 0.277, 0.6128, 0.5605], ["O", "2i", 0.3088, 0.3724, 0.247], ["O", "2i", 0.3413, 0.1117, 0.9426], ["O", "2i", 0.3591, 0.8968, 0.6425], ["O", "2i", 0.4217, 0.1255, 0.7501], ["O", "2i", 0.4231, 0.3627, 0.0569], ["O", "2i", 0.4753, 0.8556, 0.441], ["O", "2i", 0.4886, 0.6056, 0.1559]], "relaxed_in": "r²SCAN", "starting_structure": "a guess, made by putting other elements into another crystal's structure, and relaxing or resizing it with learned potentials"}, "values": {"host_band_gap_eV": 5.57, "stable_charges": [1, 0], "further_charges_may_be_stable": true, "transition_levels": [{"charges": "+1/0", "above_valence_band_eV": 4.82, "below_conduction_band_eV": 0.74, "kind": "electron localised at the defect"}], "formation_energy_with_fermi_level_at_valence_band_top_eV": {"+1": -3.02, "0": 1.81}, "formation_energy_with_fermi_level_in_mid_gap_eV": -0.23, "growth_for_these_energies": {"favours_the_defect": "most", "chemical_potentials_from_elements_at_0_K_eV": {"Li": -0.38}, "in_equilibrium_with": ["elemental Ta", "solid Li₂O from the Materials Project"]}, "opposite_growth": {"chemical_potentials_from_elements_at_0_K_eV": {"Li": -2.62}, "in_equilibrium_with": ["O₂ gas at 1000 K and 1 bar", "solid Li₃TaO₄ from the Materials Project"], "adds_to_formation_energy_eV": 2.24}, "unpaired_electrons": {"+1": 0, "0": 1}, "capture_of_a_carrier": {"charge_before": 0, "captures": "hole", "zero_phonon_line_eV": 4.82, "relaxation_energy_eV": 1.03, "mean_phonon_energy_meV": 88, "huang_rhys_factor": 11.6, "classical_barrier_to_nonradiative_capture_eV": 3.5, "emission_peak_if_radiative_eV": 3.8, "emission_width_at_300_K_eV": 0.73}}, "ground_state": {"method": "r²SCAN", "program": "our DFT code", "energy_above_hull_meV_per_atom": 0, "magnetic_order": "none"}, "notes_on_the_results": {"notes": ["Aligned by the mean electrostatic potential, HSE06's valence-band top lies 0.77 eV below r²SCAN's, and its conduction-band bottom 0.31 eV above r²SCAN's, whose gap is 4.49 eV with the supercell's settings. These values leave out spin–orbit coupling, which narrows the ground state's gap by 0.03 eV. Unless it is said below, a deep level stays put while those edges move, so its depth changes by that edge's shift.", "At the level (+1/0) the electron is localised on a single Ta (one with 6 O neighbours). Its energy is taken from the orbital that it fills, in the distorted cell with that orbital empty, since r²SCAN would spread it out, and moves with the conduction-band bottom from r²SCAN to HSE06. It isn't known whether the defect can turn negative, since no starting structure put a second electron into the first one's distortion.", "At a charge of +1, it has 3 O at 1.93 to 1.97 Å and 2 Li at 2.06 to 2.28 Å. At a charge of 0 the defect has the localised electron. 72% of its orbital is on one Ta, with 6% on one O nearby. The Ta's 6 bonds to O, of 1.91 to 2.07 Å, lengthen by between 0.00 and 0.08 Å.", "From its element at 0 K, whatever else that would form, it costs 0.38 eV less.", "At a charge of 0 the defect can capture a hole from the valence-band top, which frees 4.82 eV. The atoms then move, by 1.3 amu^½ Å in mass-weighted distance, and give 1.03 eV to phonons, so the emission peaks at 3.80 eV. Of that relaxation, 0.35 eV is the correction for the cell's size, mostly for the ions' polarisation beyond it. The motion and its forces are only those within the cell. By the forces that set off that motion, the phonons' mean energy is 88 meV, and so the Huang–Rhys factor is 12. That makes the band 0.71 eV wide at half its height in the cold, and 0.73 eV at 300 K. The two states' parabolas cross 3.5 eV up, which is the classical barrier to capture without light. Any error in HSE06's gap passes into these energies. Stiff modes rule the phonons' mean energy, so the Huang–Rhys factor is a lower bound. The hole is taken from its band's edge, though by this method it first traps itself in this crystal, by 0.93 eV, which would lower the zero-phonon line by as much. In our tests in GaN, this method's emission peaks were 0.15 to 0.9 eV too low.", "By this method an electron also traps itself in the perfect crystal, by 0.37 eV, so no more than the rest of its depth binds it to the defect.", "O₂ is taken as no richer than at 1000 K and 1 bar, and all else is at 0 K. With the Fermi level less than 3.02 eV above the valence-band top its energy is below zero, so it would form until it had pushed the Fermi level back."]}, "run_times": {"this_property": ["Our DFT code, r²SCAN single point (76 atoms, 16 k-points): 16 s on 16 vCPUs (AMD EPYC).", "Our DFT code, HSE06 single point with band energies (76 atoms, 12 k-points, bands at 6 k-points): 6.6 min on 32 vCPUs (AMD EPYC).", "Our DFT code, r²SCAN single point with band energies (76 atoms, 30 k-points, bands at 4 k-points): 20 s on 16 vCPUs (AMD EPYC).", "Our DFT code, r²SCAN DFPT Γ-point phonons, permittivity and Born charges with their ground state (76 atoms, 16 k-points, further k-points of its own for the field's response): 7.3 min on 16 vCPUs (AMD EPYC).", "pydefect, finite-size charge corrections, 14 runs: 2 to 14 s each on 4 vCPUs (AMD EPYC), summing to 70 s.", "Its runs, timed or not, include those on the perfect crystal, and any on an element, but not those behind its hull of competing phases."]}}